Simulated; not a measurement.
{"formula": "RuSi0.891Ge0.109", "space_group": "P2_13", "property": "random alloy", "of": {"alloy": "RuSi1-xGex", "x": 0.109}, "method": {"name": "r²SCAN on a special quasirandom cell of 128 atoms, at 0 K and without the entropy of mixing; the gap is HSE06's without spin–orbit coupling, self-consistent on one k-point, plus what a dense mesh adds in the end members, and with degenerate band edges averaged", "program": "The DFT code, and icet 4.0 for the arrangement", "known_error": "In our tests on 13 compounds of Ru, Rh or Os without moments, to which it gave under 2.3 eV, HSE06's gap was always wider than the measured one, by 0.35 eV on average; in 15 alloys, mostly of tetrahedral semiconductors, its bowing was 0.2 eV off on average."}, "notes": ["A point with no name holds a band edge of an end member, and in the alloy may lie on a valley's slope.", "The formation energy is relative to hcp Ru, diamond Si and diamond Ge.", "Coordinates of k are in the reciprocal axes of the conventional cell."], "structure": {"cell": {"a": 4.722}, "sites": [["Ru", "4a", 0.1209, 0.1209, 0.1209], [{"Si": 0.891, "Ge": 0.109}, "4a", 0.4127, 0.4127, 0.4127]], "relaxed_in": "r²SCAN", "starting_structure": "one between the relaxed RuSi and RuGe, both begun in the structure of RuSi, which is a calculated one from the Materials Project"}, "values": {"band_gap_eV": 0.72, "band_gap_with_spin_orbit_eV": null, "gap_type": "indirect", "valence_top_at": "near k = (0.25, 0, 0)", "conduction_bottom_at": "near k = (0.35, 0, 0.09)", "least_direct_gap_eV": 0.83, "gaps_to_the_conduction_edge_at_other_points_eV": {"near k = (0.3, 0.22, 0)": 0.72, "near k = (0.33, 0.1, 0)": 0.73}, "bowing_at_this_x_eV": 0.21, "end_members_gaps_in_this_structure_eV": {"RuSi": 0.75, "RuGe": 0.62}, "mixing_energy_meV_per_atom": 5.0, "interaction_parameter_eV_per_shared_site": 0.102, "formation_energy_eV_per_atom": -0.612, "density_g_per_cm3": 8.46, "volume_Å3_per_atom": 13.16, "volume_above_vegards_law_percent": 0.0}, "ground_state": {"method": "r²SCAN", "program": "dft", "energy_above_hull_meV_per_atom": 5}, "notes_on_the_results": {"notes": ["The gap with spin–orbit coupling has no value, since an end member's gap in r²SCAN is too narrow for the coupling's change to be told. Taken as it stands, the coupling's change of −0.09 eV would give 0.63 eV.", "The structure is the supercell's average, in RuSi's symmetry, and the atoms lie up to 0.07 Å from its sites. A learned potential took the relaxation's first steps, and DFT finished it."]}, "run_times": {"this_property": ["r²SCAN single point, 10 runs (8 atoms): from 2 s (108 k-points, light settings) to 13 s (432 k-points) on 4 vCPUs (AMD EPYC), summing to 69 s.", "r²SCAN relaxation, 2 runs (8 atoms, 250 k-points): 4 s (4 steps) and 15 s (5 steps) on 4 vCPUs (AMD EPYC).", "r²SCAN relaxation (128 atoms, 2×2×2 k-mesh, 4 steps): 2.8 min on 16 vCPUs (AMD EPYC).", "r²SCAN single point with band energies, 9 runs (8 atoms): from 4 s (250 k-points, bands at 42 k-points) to 16 s (250 k-points, bands at 71 k-points) on 4 vCPUs (AMD EPYC), summing to 75 s.", "r²SCAN single point with band energies (128 atoms, 1 k-point, bands at 33 k-points): 5.5 min on 16 vCPUs (AMD EPYC).", "The learned potential PET-MAD, first guess at the structure, which DFT may not use (8 atoms): 10 s on 4 vCPUs (AMD EPYC).", "The learned potential PET-MAD, relaxations of the shaken end members, with the choice of their supercell (128 atoms): 65 s on 4 vCPUs (AMD EPYC).", "HSE06 single point with band energies, 4 runs (8 atoms, bands at 4 k-points): from 19 s (16 k-points) to 47 s (128 k-points) on 16 vCPUs (AMD EPYC), summing to 1.9 min.", "icet and the learned potential PET-MAD, search for a special quasirandom structure, and its relaxation to start DFT from (128 atoms): 66 s on 4 vCPUs (AMD EPYC).", "r²SCAN+SOC single point with band energies, 2 runs (8 atoms, 16 k-points, bands at 4 k-points): 15 to 22 s each on 4 vCPUs (AMD EPYC).", "HSE06 single point with unfolded bands (128 atoms, 1 k-point, bands at 4 k-points): 40 min on 32 vCPUs (Intel Xeon).", "Together these used 25 vCPU-hours.", "Its runs, timed or not, include those on its pure end members."]}}